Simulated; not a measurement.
{"formula": "Hf3Si2", "space_group": "P4/mbm", "property": "relaxed structure and ground state", "method": {"name": "B3LYP", "program": "dft", "in_general": "The crystal is relaxed with density functional theory in a plane-wave PAW code, using B3LYP, a hybrid functional that was fitted to molecules, with a fifth of exact exchange, with spin. DFT starts from a learned potential's guess (PET-MAD or PET-OMat) where that lies near the starting structure, and from the starting structure too where the guess goes far. A few collinear magnetic orders are tried wherever a moment survives, and the relaxation keeps the starting symmetry unless such an order lowers it. All this is at 0 K, for perfectly ordered crystals, without zero-point energy, spin–orbit coupling, a Hubbard U or long-range dispersion forces. Here r²SCAN relaxes each crystal first and searches its magnetic orders. B3LYP then relaxes it again on a coarser k-mesh, and its energy is corrected to the usual mesh by the change that r²SCAN shows between the two. In HSE06, where we tested it, that leaves an error of about 2 meV per atom in an insulator, and up to 20 in a metal. Where both functionals give a crystal no moments and a gap of over 0.15 eV, and r²SCAN shows that the coarser mesh displaces its structure, that is corrected in the same way."}, "notes": ["B3LYP began from r²SCAN's result, and ran on a coarser k-mesh. Its energy is corrected to the usual mesh by the change that r²SCAN shows between the two, which in a metal leaves it uncertain by 5 to 20 meV per atom."], "structure": {"cell": {"a": 7.053, "c": 3.722}, "sites": [["Hf", "2a", 0, 0, 0], ["Hf", "4h", 0.1728, 0.6728, 0.5], ["Si", "4g", 0.3754, 0.8754, 0]], "relaxed_in": "B3LYP", "starting_structure": "a calculated one from the Materials Project", "before_relaxation": {"space_group": "P4/mbm", "cell": {"a": 6.99, "c": 3.663}, "sites": [["Hf", "2a", 0, 0, 0], ["Hf", "4h", 0.1732, 0.6732, 0.5], ["Si", "4g", 0.3764, 0.8764, 0]]}}, "values": {"volume_Å3_per_atom": 18.51, "density_g_per_cm3": 10.61, "formation_energy_eV_per_atom": -0.669, "band_gap_eV": 0.0, "magnetic_order": "none"}, "notes_on_the_results": {"notes": ["Relaxed Hf₃Si₂: space group P4/mbm, 10 atoms in the primitive cell, 18.51 Å³ per atom, 10.61 g/cm³", "Neighbours: Hf1 has 4 Si at 2.79 Å and 10 Hf (8 at 3.21 and 2 at 3.72 Å). Hf2 has 6 Si (2 at 2.75 and 4 at 2.82 Å) and 11 Hf at 3.21 to 3.72 Å. Si has 1 Si at 2.49 Å and 8 Hf (2 at 2.75, 2 at 2.79 and 4 at 2.82 Å).", "Formation energy: −0.669 eV per atom, from hcp Hf (space group P6_3/mmc) and Si (space group Fd-3m).", "Magnetism: no moments. No lower state with moments came from a search in r²SCAN.", "r²SCAN had relaxed the crystal to 17.93 Å³ per atom.", "Band gap (B3LYP): none, so it is a metal."]}, "run_times": {"this_calculation": ["r²SCAN single point, 10 runs: from 5 s (10 atoms, 64 k-points) to 39 s (20 atoms, 96 k-points, spin-polarised, light settings) on 4 vCPUs, summing to 2.6 min.", "r²SCAN single point, 3 runs (10 atoms, 180 k-points, spin-polarised, light settings): 8 to 14 s each on 16 vCPUs, summing to 31 s.", "r²SCAN single point, 2 runs: 3 s (10 atoms, 450 k-points) and 3 s (20 atoms, 96 k-points, spin-polarised, light settings) on one H100 GPU.", "r²SCAN relaxation, 2 runs (10 atoms, 216 k-points, spin-polarised, 6 steps): 41 to 88 s each on 4 vCPUs.", "B3LYP relaxation (10 atoms, 64 k-points, 6 steps): 3.1 min on 16 vCPUs (AMD EPYC).", "Together these used 78 vCPU-minutes and 6 s of an H100."]}}